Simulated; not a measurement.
{"series": "Guests making the same hops into vacancies of amorphous Ru₄₆W₂₈N₂₆, in which only the guest changes", "guest": "Pd", "host": "amorphous Ru₄₆W₂₈N₂₆", "what": "One Pd atom on a site of Ru or W, hopping into a vacancy of that site's element beside it. A real glass needn't diffuse by vacancies, which can close up, above all when it's warm.", "method": "Plane-wave PAW DFT in our DFT code, in neutral cells at the host's own lattice, with a Gaussian smearing of 0.1 eV and no vibrational terms. r²SCAN relaxed the atoms to about 0.025 eV/Å, and ran climbing-image elastic bands to 0.06, at the one k-point (¼, ¼, ¼) and without the program's default test that a top has only one unstable direction. Its energies are single points with a search for lower electronic states, on a shifted 2×2×2 mesh, with a smooth cutoff centred on 510 eV, and are extrapolated to no smearing. PBEsol and RPBE have the same structures, scaled to the host's volume in that functional, with no relaxation or search of their own, so a very low barrier can come out negative. They start from r²SCAN's state, or for a foreign guest from V to Ni afresh, with a moment on it.", "search": "The learned potential PET-MAD-S 1.6 tried 24 random vacancies, each with up to three of its nearest like atoms. 22 stayed open at both ends of a hop with a barrier, and each took its easiest such hop. r²SCAN ran 12 of them for the host's own atom, and these are among those that it confirmed. So they aren't a fair sample of all its sites, and probably favour that atom over a guest. A guest starts from that atom's band. The potential also relaxed three bowed paths for it, and r²SCAN ran the lowest that went another way, if that was about as low. Other neighbours' hops, and the vacancy's way back round the guest, weren't tried.", "definitions": "The substitution energy is that of exchanging a host atom for the guest, with both elements as reservoirs. It and the binding count from any lower state to which the host relaxed once its atom was put back (host_settled_by_eV). A vacancy's formation energy is against its own element too. The binding is positive where the guest makes the vacancy cheaper to form. The barrier is the path's top over its start. The activation over the host's own atom is the guest's barrier, less that atom's on the same hop and less the binding. An element's reference is its crystal, relaxed in each functional: face-centred cubic Pd (μB an atom: 0.4 in r²SCAN, 0.2 in PBEsol, 0.4 in RPBE, though the real metal is no magnet); hexagonal close-packed Ru; body-centred cubic W. A rate is (kT/h) exp(−barrier/kT), with that prefactor assumed, for a guest that is already at the start. It ignores the hop back, and so is no rate of diffusion. Neighbours lie within 0.45 Å of the sum of the two covalent radii. Charges and volumes are Bader's, and are null where the program warned of unstable basins at or beside the guest, and for Be, whose charges proved erratic. Moments are Hirshfeld's, and in a host that is otherwise no magnet a small one on the cell alone may be an artefact. atoms_near lists those within 3.6 Å of the guest, by their x, y and z from it in Å. band is at the one k-point, and gives each image's distance of the guest from its start in Å, and its energy in eV. Of the other bands, an unfinished one was usually stopped as too high, so its top is no saddle, and one to no well ends under 0.05 eV below its top. band's_warnings are the program's own codes. estimated_change_at_a_relaxed_volume_eV comes from the pressures and the bulk modulus, and isn't included in any value.", "lab_check": "This sort of host hasn't been checked. In metallic glasses, changes between guests in the main method's mean activation over the host's own atom missed those in measured activation energies of diffusion by 105% of their size.", "known_errors": "Sites differ, and one guest's barriers in one host scatter by a median 60% of their mean. A missed path leaves a barrier too high. Twice as many bowed paths from another seed moved 48 barriers by a mean of 0.000 eV (0.0% of their mean size). Going from the one k-point to the mesh moved 1309 barriers of voids and vacancies by a mean of 0.05 eV (5% of their mean size), and a 3×3×3 mesh then moved 16 voids' barriers by a mean of 0.02 eV (1% of their mean size). VASP's r²SCAN, on the same structures, differed from 23 barriers by a mean of 0.005 eV (0.5% of their mean size). The test of a top's order left 13 voids' barriers unchanged, 12 of them in metallic glasses. Three more, in trial cells of nitrides, gave no comparison, as the repeat found a lower start. No larger cell was tried.", "the_host": {"cells": "3 periodic cells with no surface, chosen from four or five for a low energy and no strong Bragg peak, though so small a cell can be partly ordered or demixed. Learned potentials quenched them from the melt (NEP89, under 1 GPa, at about 9 and 30 K/ps; PET-MAD-S 1.6 at about 200 K/ps), with springs to keep hot anions from pairing. The learned PET-MAD-S 1.6 annealed each briefly and kept whichever of 400 or more local disturbances, swaps of unlike atoms among them, lowered it, and r²SCAN relaxed it to about zero stress. Such a glass can still settle further, and a deposited film can be more porous, less pure or crystalline.", "atoms_in_a_cell": {"N": 28, "Ru": 50, "W": 30}, "in_r²SCAN_without_spin": {"density_g_cm3": 13.04, "one_cell's_rough_bulk_modulus_GPa": 260, "states_at_the_Fermi_level_per_eV_and_atom": 0.58, "mean_Bader_charges_e": {"N": -1.32, "Ru": -0.07, "W": 1.34}}}, "over_the_hops": {"on_Ru_sites": {"substitution_energy_eV": {"count": 2, "mean": {"PBEsol": 0.41, "RPBE": 0.43}, "r²SCAN's_range": [0.52], "r²SCAN's_standard_error": 0.02, "methods'_agreement_beyond_0.05_eV": {"on_each_member's_sign": {"agree": 2, "disagree": 0}, "on_each_pair's_order": {"agree": 0, "disagree": 0, "too_close_to_tell": 1}}}, "binding_to_the_vacancy_eV": {"count": 1, "mean": {"r²SCAN": 0.37, "PBEsol": 0.42, "RPBE": 0.34}, "methods'_agreement_beyond_0.05_eV": {"on_each_member's_sign": {"agree": 1, "disagree": 0}}}, "barrier_eV": null, "activation_over_the_host's_own_atom_eV": null}, "on_W_sites": {"substitution_energy_eV": {"count": 2, "mean": {"r²SCAN": 1.35, "PBEsol": 1.4, "RPBE": 1.27}, "r²SCAN's_range": [1.18, 1.52], "r²SCAN's_standard_error": 0.17, "methods'_agreement_beyond_0.05_eV": {"on_each_member's_sign": {"agree": 2, "disagree": 0}, "on_each_pair's_order": {"agree": 1, "disagree": 0}}}, "binding_to_the_vacancy_eV": {"count": 2, "mean": {"r²SCAN": -0.11, "PBEsol": -0.1, "RPBE": -0.08}, "r²SCAN's_range": [-0.62, 0.41], "r²SCAN's_standard_error": 0.52, "methods'_agreement_beyond_0.05_eV": {"on_each_member's_sign": {"agree": 2, "disagree": 0}, "on_each_pair's_order": {"agree": 1, "disagree": 0}}}, "barrier_eV": {"count": 2, "mean": {"r²SCAN": 0.94, "PBEsol": 0.99, "RPBE": 0.97}, "r²SCAN's_range": [0.91, 0.96], "r²SCAN's_standard_error": 0.03, "methods'_agreement_beyond_0.05_eV": {"on_each_member's_sign": {"agree": 2, "disagree": 0}, "on_each_pair's_order": {"agree": 0, "disagree": 0, "too_close_to_tell": 1}}}, "activation_over_the_host's_own_atom_eV": {"count": 2, "mean": {"r²SCAN": -0.25, "PBEsol": -0.2, "RPBE": -0.26}, "r²SCAN's_range": [-0.66, 0.15], "r²SCAN's_standard_error": 0.4, "methods'_agreement_beyond_0.05_eV": {"on_each_member's_sign": {"agree": 2, "disagree": 0}, "on_each_pair's_order": {"agree": 1, "disagree": 0}}}}}, "hops": [{"hop": 1, "cell": 1, "between_sites_of": "W", "doubts": ["Some of these results are doubtful; see the notes after them."], "barrier_eV": {"r²SCAN": 0.91, "PBEsol": 0.94, "RPBE": 0.97}, "end_over_start_eV": {"r²SCAN": 0.89, "PBEsol": 0.94, "RPBE": 0.99}, "substitution_energy_eV": {"r²SCAN": 1.18, "PBEsol": 1.2, "RPBE": 1.12}, "binding_to_the_vacancy_eV": {"r²SCAN": 0.41, "PBEsol": 0.53, "RPBE": 0.41}, "activation_over_the_host's_own_atom_eV": {"r²SCAN": -0.66, "PBEsol": -0.61, "RPBE": -0.67}, "barrier_of_the_host's_own_atom_eV": {"r²SCAN": 1.16, "PBEsol": 1.02, "RPBE": 1.23}, "vacancy's_formation_energy_with_no_guest_eV": {"PBEsol": 1.94, "RPBE": 1.07}, "log10_of_the_hop's_rate_per_s": {"100 °C": {"r²SCAN": 0.6, "PBEsol": 0.2, "RPBE": -0.2, "spread": 0.8}, "400 °C": {"r²SCAN": 6.3, "PBEsol": 6.1, "RPBE": 5.9, "spread": 0.4}}, "in_r²SCAN": {"with_no_vacancy": {"distance_from_the_site_Å": 0.1, "neighbours": {"N": {"count": 2, "shortest_Å": 2.15, "mean_Å": 2.32}, "Ru": {"count": 7, "shortest_Å": 2.72, "mean_Å": 2.84}, "W": {"count": 3, "shortest_Å": 2.6, "mean_Å": 2.99}}, "charge_e": -0.06, "volume_Å³": 16.0, "moment_μB": 0.0}, "at_the_start": {"neighbours": {"N": {"count": 2, "shortest_Å": 2.07, "mean_Å": 2.08}, "Ru": {"count": 7, "shortest_Å": 2.58, "mean_Å": 2.93}, "W": {"count": 3, "shortest_Å": 2.7, "mean_Å": 3.02}}, "charge_e": 0.06, "volume_Å³": 16.5, "moment_μB": 0.0}, "at_the_top": {"neighbours": {"N": {"count": 2, "shortest_Å": 1.96, "mean_Å": 2.0}, "Ru": {"count": 2, "shortest_Å": 2.98, "mean_Å": 3.0}, "W": {"count": 3, "shortest_Å": 2.71, "mean_Å": 2.86}}, "charge_e": 0.27, "volume_Å³": 18.1, "moment_μB": 0.0}, "moving_most_across_the_top": "N, 2.7 Å from the guest", "at_the_end": {"neighbours": {"N": {"count": 2, "shortest_Å": 1.95, "mean_Å": 2.0}, "Ru": {"count": 2, "shortest_Å": 3.07, "mean_Å": 3.08}, "W": {"count": 4, "mean_Å": 3.0}}, "charge_e": 0.28, "volume_Å³": 18.4, "moment_μB": 0.0}, "jump_Å": 2.11, "neighbours_left_behind": 7, "other_atoms_that_moved_over_1_Å": [], "band": [[0.0, 0.0], [0.3, 0.07], [0.8, 0.41], [1.1, 0.66], [1.5, 0.7], [1.7, 0.73], [2.0, 0.87], [2.1, 0.93], [2.1, 0.91], [2.1, 0.9]], "moved_with_spin": false, "rise_in_the_cell's_pressure_from_start_to_top_GPa": 0.17, "estimated_change_at_a_relaxed_volume_eV": {"barrier": 0.0}}, "notes_on_the_results": {"doubts": ["The end lies under 0.05 eV below the top, on the band or in the single points, so the guest may fall straight back."]}}, {"hop": 2, "cell": 1, "between_sites_of": "W", "barrier_eV": {"r²SCAN": 0.96, "PBEsol": 1.04, "RPBE": 0.97}, "end_over_start_eV": {"r²SCAN": -0.21, "PBEsol": -0.14, "RPBE": -0.01}, "substitution_energy_eV": {"r²SCAN": 1.52, "PBEsol": 1.6, "RPBE": 1.42}, "binding_to_the_vacancy_eV": {"r²SCAN": -0.62, "PBEsol": -0.74, "RPBE": -0.56}, "activation_over_the_host's_own_atom_eV": {"r²SCAN": 0.15, "PBEsol": 0.21, "RPBE": 0.15}, "barrier_of_the_host's_own_atom_eV": {"r²SCAN": 1.44, "RPBE": 1.39}, "log10_of_the_hop's_rate_per_s": {"100 °C": {"r²SCAN": -0.1, "PBEsol": -1.1, "RPBE": -0.2, "spread": 1.0}, "400 °C": {"r²SCAN": 5.9, "PBEsol": 5.4, "RPBE": 5.9, "spread": 0.5}}, "in_r²SCAN": {"with_no_vacancy": {"distance_from_the_site_Å": 0.3, "neighbours": {"N": {"count": 2, "shortest_Å": 2.24, "mean_Å": 2.34}, "Ru": {"count": 8, "shortest_Å": 2.56, "mean_Å": 2.85}, "W": {"count": 5, "shortest_Å": 2.8, "mean_Å": 3.1}}, "charge_e": -0.02, "volume_Å³": 14.3, "moment_μB": 0.0}, "at_the_start": {"neighbours": {"N": {"count": 2, "shortest_Å": 2.11, "mean_Å": 2.16}, "Ru": {"count": 8, "shortest_Å": 2.72, "mean_Å": 2.9}, "W": {"count": 3, "shortest_Å": 2.94, "mean_Å": 3.04}}, "charge_e": 0.15, "volume_Å³": 14.6, "moment_μB": 0.0, "atoms_near": "N 1.37 -1.38 -0.81; N -1.03 0.22 -1.95; N 1.60 1.80 -1.24; Ru 0.05 2.71 -0.25; Ru -1.16 0.45 2.43; Ru 2.31 1.45 0.49; Ru -1.65 -1.82 1.29; Ru -2.22 -1.31 -1.19; Ru 1.45 -0.07 2.56; W 2.37 -1.57 0.75; W -2.06 1.72 -1.21; Ru 0.39 -3.10 -0.46; W 0.63 2.28 2.21; Ru -3.16 0.29 0.72; N -0.87 -2.60 -1.99"}, "at_the_top": {"neighbours": {"N": {"count": 3, "shortest_Å": 1.98, "mean_Å": 2.0}, "Ru": {"count": 4, "shortest_Å": 2.65, "mean_Å": 2.97}, "W": {"count": 3, "shortest_Å": 3.0, "mean_Å": 3.19}}, "charge_e": 0.5, "volume_Å³": 16.2, "moment_μB": 0.0, "atoms_near": "N 1.14 1.61 -0.07; N 0.88 -1.78 0.23; N -1.78 -0.11 -0.96; Ru -0.48 2.47 0.84; Ru 1.78 1.21 1.68; W -2.60 1.49 -0.15; W 1.78 -1.81 1.86; Ru -2.75 -1.65 -0.09; Ru -0.59 1.45 -2.89; N -1.38 -2.92 -0.87; N 2.29 -0.07 -2.44; W -1.85 -0.82 -2.75; Ru 0.07 -2.70 -2.24; Ru -0.13 -3.45 0.66"}, "moving_most_across_the_top": "the guest", "at_the_end": {"neighbours": {"N": {"count": 4, "shortest_Å": 2.06, "mean_Å": 2.1}, "Ru": {"count": 4, "shortest_Å": 2.66, "mean_Å": 2.96}, "W": {"count": 2, "shortest_Å": 2.83, "mean_Å": 3.11}}, "charge_e": 0.61, "volume_Å³": 13.9, "moment_μB": 0.0}, "jump_Å": 2.53, "neighbours_left_behind": 11, "other_atoms_that_moved_over_1_Å": [], "band": [[0.0, 0.0], [0.2, 0.05], [0.4, 0.22], [0.6, 0.41], [0.9, 0.76], [1.2, 0.93], [1.6, 0.78], [1.9, 0.49], [2.2, 0.18], [2.4, -0.2], [2.5, -0.3]], "moved_with_spin": false, "rise_in_the_cell's_pressure_from_start_to_top_GPa": 0.93, "estimated_change_at_a_relaxed_volume_eV": {"barrier": -0.01}}}, {"hop": 3, "cell": 2, "between_sites_of": "Ru", "no_barrier": "From both sites the guest relaxed to within 1 Å of one place, so it makes no hop between them.", "substitution_energy_eV": {"r²SCAN": 0.52, "PBEsol": 0.48}, "binding_to_the_vacancy_eV": {"r²SCAN": 0.37, "PBEsol": 0.42, "RPBE": 0.34}, "barrier_of_the_host's_own_atom_eV": {"r²SCAN": 1.18, "PBEsol": 1.12, "RPBE": 1.26}, "vacancy's_formation_energy_with_no_guest_eV": {"r²SCAN": 0.17, "PBEsol": 0.48, "RPBE": 0.08}, "in_r²SCAN": {"with_no_vacancy": {"distance_from_the_site_Å": 0.1, "neighbours": {"N": {"count": 1, "shortest_Å": 2.15, "mean_Å": 2.15}, "Ru": {"count": 7, "shortest_Å": 2.56, "mean_Å": 2.7}, "W": {"count": 3, "shortest_Å": 2.63, "mean_Å": 2.79}}, "charge_e": -0.28, "volume_Å³": 14.5, "moment_μB": 0.0}, "at_the_start": {"neighbours": {"N": {"count": 1, "shortest_Å": 2.15, "mean_Å": 2.15}, "Ru": {"count": 7, "shortest_Å": 2.59, "mean_Å": 2.85}, "W": {"count": 4, "shortest_Å": 2.66, "mean_Å": 2.96}}, "charge_e": -0.21, "volume_Å³": 16.5, "moment_μB": 0.0, "atoms_near": "N -1.89 -0.69 -0.76; Ru 2.22 -1.33 -0.05; W 2.18 1.31 0.78; Ru -1.80 1.70 -1.06; Ru -2.00 1.20 1.47; Ru 0.15 -2.76 0.54; W 0.59 -1.32 2.46; Ru 0.31 1.23 2.62; Ru -0.12 2.86 0.61; W -2.23 -1.76 1.00; Ru 2.51 0.47 -2.03; W 0.52 2.66 -1.93; N 2.48 2.24 -1.06"}}}, {"hop": 4, "cell": 3, "between_sites_of": "Ru", "no_barrier": "The guest hardly rests at its start, as its path rises by under 0.05 eV, on the band or in the single points.", "no_binding": "The pair falls from its start with hardly any barrier, so that is no resting place.", "substitution_energy_eV": {"PBEsol": 0.35, "RPBE": 0.37}, "barrier_of_the_host's_own_atom_eV": {"r²SCAN": 0.61, "PBEsol": 0.64, "RPBE": 0.46}, "in_r²SCAN": {"with_no_vacancy": {"distance_from_the_site_Å": 0.1, "neighbours": {"N": {"count": 2, "shortest_Å": 2.14, "mean_Å": 2.35}, "Ru": {"count": 5, "shortest_Å": 2.59}, "W": {"count": 4, "shortest_Å": 2.82, "mean_Å": 2.85}}, "charge_e": -0.2, "volume_Å³": 14.9, "moment_μB": 0.0}, "at_the_start": {"neighbours": {"N": {"count": 2, "shortest_Å": 2.33, "mean_Å": 2.43}, "Ru": {"count": 4, "shortest_Å": 2.62, "mean_Å": 2.71}, "W": {"count": 4, "shortest_Å": 2.79, "mean_Å": 2.82}}, "charge_e": -0.2, "volume_Å³": 16.3, "moment_μB": 0.0, "atoms_near": "N -0.77 -0.32 -2.17; N -2.32 -0.95 0.32; Ru 2.32 -0.13 -1.20; Ru -0.79 2.52 -0.21; Ru 1.71 1.99 0.55; W 2.20 -0.14 1.71; W -1.21 -1.70 1.87; W 1.19 -2.51 0.57; W -2.51 0.29 -1.30; Ru 0.59 -1.94 -2.06; N 0.72 -1.50 2.44; N 2.89 -1.54 0.30; N -0.79 -3.25 0.61; W 1.46 2.60 -2.01"}}}], "run_times": ["r²SCAN relaxations and elastic bands in our DFT code, for a hop into a vacancy, 3 runs (107 atoms): 35 to 79 s each on one H200.", "searches for lower electronic states, and single points in r²SCAN, PBEsol and RPBE, in our DFT code, 6 runs (107 to 108 atoms): 39 to 167 s each on one H200.", "a search for paths on the learned potential PET-MAD-S 1.6, 4 runs (107 atoms): 478 to 731 s each on 4 vCPUs (AMD EPYC).", "r²SCAN relaxations and elastic bands in our DFT code, for a hop into a vacancy, 5 runs (107 atoms): 21 to 76 s each on one H100.", "searches for lower electronic states, and single points in r²SCAN, PBEsol and RPBE, in our DFT code, 9 runs (107 to 108 atoms): 37 to 143 s each on one H100.", "r²SCAN relaxations in our DFT code, of a guest on the host's site, 4 runs (108 atoms): 170 to 293 s each on 8 vCPUs (AMD EPYC 9755).", "r²SCAN relaxation of an element's crystal in our DFT code, 3 runs (1 to 2 atoms): 9 to 12 s each on 8 vCPUs (AMD EPYC).", "PBEsol relaxation of an element's crystal in our DFT code, 3 runs (1 to 2 atoms): 7 to 9 s each on 8 vCPUs (AMD EPYC).", "RPBE relaxation of an element's crystal in our DFT code, 3 runs (1 to 2 atoms): 8 s each on 8 vCPUs (AMD EPYC)."]}